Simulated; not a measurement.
{"material": "amorphous SiO₂/largely crystalline HfO₂ with an oxide layer of Sn", "family": "dipole layers between amorphous silica and largely crystalline hafnia", "design": {"dopant": "Sn", "codopant": null, "share": 50}, "added_cations_1e14_per_cm2": {"Sn": 7.26}, "method": "Learned potentials made this structure. NEP89 quenched the two films, and PET-MAD relaxed them, and then, with every mass set to 25 u, melted the middle of the stack at 5000 K, held it at 3200 K for 4.5 ps, cooled it to 1400 K in 9 ps and then to 100 K, and relaxed it. r²SCAN at 500 eV (PAW, Γ point, dipole correction) then relaxed it for up to 12 steps, towards 0.12 eV/Å. Atoms tagged 0 stayed where the potentials put them, and those tagged 2 moved as one body. The undoped stacks' and crystalline oxides' values were calculated beforehand in the DFT code, with the same PAW files. A threshold shift is the vacuum step of a blank, which is the same stack with a layer of HfO₂, less this stack's.", "check_against_measurements": "This method missed its check: for six elements, differences between mean shifts were 0.32 V off, where 0.25 was allowed and predicting no change gives 0.44. That supports a large change's direction, and not its size. The other quantities are unchecked. No measured shift was compared for Sn.", "limits": "There is no silicon channel, gate metal or fixed charge, and the layer was put at the interface by hand. The potentials have no explicit long-range electrostatics. PET-MAD's energies favour large dipoles more than r²SCAN's do, so it probably exaggerates differences between layers. The slab's free faces can set its gap. The melt's height is fixed by an assumed volume for each oxide, which the added thickness mostly repeats.", "note": "This is one small glass. Its step scatters from glass to glass by 0.6 to 1.2 V, depending on the layer, so only the mean of many is a prediction. A state's shares are as the DFT code divides it among the atoms, and another division would give other shares.", "zero_of_the_shifts": "The blank only adds HfO₂ to HfO₂, which should shift nothing, yet its vacuum step lies 0.26 ± 0.05 V from that of the stack with no layer, for an unknown cause. So the zero of these shifts is unsure by about that much, and those from the blank were mostly more negative than the measured ones. This layer's mean shift is negative from the blank and positive from the stack with no layer, so the calculation doesn't show which way it moves a threshold.", "threshold_shift_of_all_cells_V": {"mean": -0.005, "standard_error": 0.066, "cells": 121, "mean_from_the_stack_with_no_layer": 0.246}, "r2SCAN": {"vacuum_step_hafnia_less_silica_eV": -1.267, "slab_gap_eV": 2.814, "highest_filled_state_shares": {"Si": 0.0, "O": 0.96, "Hf": 0.04, "Sn": 0.0}, "lowest_empty_state_shares": {"Si": 0.03, "O": 0.61, "Hf": 0.05, "Sn": 0.32}, "threshold_shift_V": -0.334, "largest_force_left_eV_per_angstrom": 0.084, "dopants": {"Sn": {"effective_coordination_number": 5.01, "oxygen_bond_angstrom": 2.033, "share_of_its_oxygens_on_Si": 0.37, "share_of_its_oxygens_on_Hf": 0.53}}, "Si_O_Si_bridges": 41, "oxygens_on_one_Si": 14, "O_O_bonds": 0}, "structure_from_the_learned_potentials": {"cell_angstrom": [10.5, 10.5, 29.0], "elements": "Si Si Si Si O Si O O O O O O O O Si O Si O O O O Si Si O Si O Si Si O Si O Si O O Si O O Si Si O Si O O O Si O Si O O O O O O O O Si O O O Si O O O O O O Si O O O Si O O O O Hf Hf Hf O O Hf O Hf O Hf O O Hf O O Hf Hf O O Hf Hf O O Hf Hf O O O O Hf O O Hf O Hf O O Hf O O O O O O O Hf O O O O Hf Hf O O O O O Hf Hf O O O O O O O O Hf Hf Sn Sn O O Sn Sn O O Sn O O Sn O O Sn O O Sn O O O O O O", "tags": "101101010100101010011001100100000010100100011100110111110010110101011110122222222111122111122121111111221112212121212212111211212211122212122222111111111111111111111111", "positions_angstrom": [[5.571, 1.831, 11.631], [0.029, 0.477, 6.161], [4.602, 3.722, 17.481], [1.304, 1.014, 9.789], [0.359, 4.674, 5.522], [9.902, 3.372, 10.741], [9.82, 3.483, 7.544], [5.838, 9.084, 13.875], [0.684, 6.24, 7.732], [5.913, 10.204, 9.55], [0.181, 1.954, 5.51], [3.672, 9.9, 7.814], [9.907, 7.366, 10.173], [10.15, 7.222, 5.533], [4.539, 3.896, 9.493], [7.643, 7.976, 5.611], [10.278, 6.053, 9.191], [6.54, 6.491, 7.409], [8.519, 3.264, 5.241], [5.255, 2.652, 10.253], [4.928, 10.451, 16.346], [5.299, 6.483, 8.421], [2.772, 0.63, 7.212], [1.36, 4.061, 12.447], [7.228, 10.243, 10.522], [7.267, 3.893, 7.464], [9.726, 9.904, 8.682], [2.607, 4.95, 11.847], [4.418, 3.445, 7.913], [9.18, 8.419, 6.038], [9.658, 9.838, 5.362], [4.358, 3.107, 6.342], [4.987, 6.878, 5.33], [2.139, 1.494, 8.44], [8.509, 3.326, 13.556], [1.559, 10.446, 6.37], [2.113, 6.502, 11.672], [0.732, 6.16, 6.102], [6.57, 6.749, 5.821], [5.194, 7.923, 9.052], [3.713, 6.039, 5.993], [9.44, 8.628, 7.657], [3.912, 6.239, 7.597], [1.821, 2.754, 15.361], [4.569, 9.387, 9.09], [3.063, 9.114, 12.706], [8.556, 4.02, 8.418], [9.779, 0.637, 7.606], [6.401, 5.956, 18.232], [10.496, 8.727, 12.296], [2.232, 6.563, 5.6], [0.287, 2.175, 10.15], [5.454, 5.241, 9.442], [8.605, 6.998, 12.706], [8.507, 3.305, 9.856], [9.261, 7.959, 11.574], [7.074, 5.351, 5.17], [8.817, 5.601, 8.741], [9.6, 4.22, 14.491], [9.993, 3.36, 5.933], [0.158, 4.796, 10.222], [2.114, 0.795, 11.178], [3.708, 4.437, 5.645], [0.621, 10.04, 9.482], [3.584, 1.677, 6.253], [8.003, 7.143, 16.238], [7.146, 3.866, 5.839], [3.251, 4.315, 10.458], [3.472, 9.348, 10.246], [8.526, 10.34, 9.618], [3.276, 10.253, 11.551], [5.812, 2.971, 5.609], [5.636, 6.393, 11.878], [0.878, 6.755, 23.777], [7.882, 6.755, 23.77], [4.381, 0.136, 22.299], [6.131, 2.801, 23.4], [7.881, 0.138, 22.301], [6.131, 4.271, 22.007], [9.633, 6.8, 21.814], [9.63, 2.8, 23.406], [2.488, 0.34, 17.596], [4.336, 9.651, 18.192], [5.65, 3.469, 18.735], [9.567, 1.42, 19.647], [6.132, 6.799, 21.814], [9.632, 4.272, 22.016], [3.148, 1.58, 16.134], [7.492, 4.439, 13.051], [4.407, 5.851, 20.132], [5.789, 6.723, 16.43], [7.882, 5.386, 22.296], [7.877, 3.948, 23.827], [0.112, 2.826, 18.721], [0.881, 5.388, 22.302], [9.112, 5.431, 16.164], [3.334, 0.667, 14.439], [4.025, 7.667, 15.851], [6.757, 1.146, 15.916], [1.017, 9.709, 18.528], [0.854, 8.098, 19.844], [4.649, 5.104, 16.672], [2.628, 1.552, 21.817], [2.63, 9.524, 22.016], [7.629, 4.412, 18.69], [0.117, 8.138, 17.175], [2.664, 8.435, 18.053], [0.879, 0.138, 22.302], [6.133, 1.548, 21.816], [6.026, 7.18, 19.725], [2.627, 6.803, 21.818], [2.328, 6.043, 17.925], [4.381, 5.387, 22.298], [1.922, 8.744, 14.902], [4.383, 6.753, 23.772], [9.706, 10.474, 18.085], [9.63, 9.523, 22.01], [4.382, 3.946, 23.825], [4.749, 0.478, 19.606], [6.132, 9.521, 22.01], [6.384, 1.621, 19.642], [7.134, 1.402, 17.782], [8.044, 2.906, 19.906], [0.88, 1.506, 23.777], [7.87, 5.776, 20.253], [9.722, 6.846, 19.732], [2.631, 2.8, 23.402], [0.599, 4.907, 16.424], [7.879, 9.197, 23.827], [0.878, 9.198, 23.828], [0.743, 0.334, 20.157], [4.958, 2.55, 16.353], [2.736, 7.031, 19.724], [2.63, 8.051, 23.404], [4.382, 9.195, 23.826], [0.881, 3.948, 23.83], [7.81, 10.004, 15.897], [7.881, 1.506, 23.776], [4.336, 8.358, 19.911], [4.38, 1.504, 23.771], [2.631, 4.273, 22.013], [9.63, 1.552, 21.82], [6.131, 8.049, 23.4], [9.63, 8.05, 23.4], [4.011, 9.351, 14.636], [1.553, 7.792, 13.076], [4.588, 0.575, 11.9], [7.855, 2.173, 14.505], [8.614, 8.866, 17.242], [1.277, 4.31, 18.267], [3.587, 4.885, 13.174], [6.15, 6.202, 14.506], [1.153, 4.272, 14.412], [7.012, 1.036, 11.465], [8.294, 8.102, 19.082], [1.939, 7.296, 16.348], [9.421, 5.499, 18.221], [9.44, 2.964, 12.251], [5.567, 4.782, 13.071], [5.856, 8.334, 17.858], [7.792, 4.168, 16.696], [6.703, 7.556, 13.007], [5.416, 2.797, 12.884], [7.85, 0.332, 20.205], [1.304, 6.328, 14.536], [3.054, 3.305, 17.882], [0.993, 5.472, 20.055], [7.743, 8.873, 11.395]]}, "structure_after_r2SCAN": {"cell_angstrom": [10.5, 10.5, 29.0], "elements": "Si Si Si Si O Si O O O O O O O O Si O Si O O O O Si Si O Si O Si Si O Si O Si O O Si O O Si Si O Si O O O Si O Si O O O O O O O O Si O O O Si O O O O O O Si O O O Si O O O O Hf Hf Hf O O Hf O Hf O Hf O O Hf O O Hf Hf O O Hf Hf O O Hf Hf O O O O Hf O O Hf O Hf O O Hf O O O O O O O Hf O O O O Hf Hf O O O O O Hf Hf O O O O O O O O Hf Hf Sn Sn O O Sn Sn O O Sn O O Sn O O Sn O O Sn O O O O O O", "tags": "101101010100101010011001100100000010100100011100110111110010110101011110122222222111122111122121111111221112212121212212111211212211122212122222111111111111111111111111", "positions_angstrom": [[5.668, 1.906, 11.61], [0.029, 0.477, 6.161], [4.935, 3.86, 17.328], [1.31, 1.008, 9.781], [0.359, 4.674, 5.522], [9.961, 3.391, 10.673], [9.82, 3.483, 7.544], [6.039, 9.19, 13.755], [0.684, 6.24, 7.732], [5.943, 10.178, 9.569], [0.181, 1.954, 5.51], [3.672, 9.9, 7.814], [9.978, 7.392, 10.132], [10.15, 7.222, 5.533], [4.599, 3.912, 9.463], [7.643, 7.976, 5.611], [10.289, 6.06, 9.163], [6.54, 6.491, 7.409], [8.519, 3.264, 5.241], [5.36, 2.704, 10.225], [5.198, 10.584, 16.177], [5.299, 6.483, 8.421], [2.772, 0.63, 7.212], [1.557, 4.15, 12.405], [7.268, 10.259, 10.516], [7.267, 3.893, 7.464], [9.726, 9.904, 8.682], [2.766, 5.052, 11.782], [4.418, 3.445, 7.913], [9.18, 8.419, 6.038], [9.658, 9.838, 5.362], [4.358, 3.107, 6.342], [4.987, 6.878, 5.33], [2.139, 1.494, 8.44], [8.72, 3.449, 13.464], [1.559, 10.446, 6.37], [2.254, 6.595, 11.587], [0.732, 6.16, 6.102], [6.57, 6.749, 5.821], [5.16, 7.916, 9.065], [3.713, 6.039, 5.993], [9.44, 8.628, 7.657], [3.912, 6.239, 7.597], [2.07, 2.842, 15.24], [4.584, 9.395, 9.08], [3.253, 9.169, 12.648], [8.556, 4.02, 8.418], [9.779, 0.637, 7.606], [6.717, 6.151, 18.093], [10.669, 8.806, 12.219], [2.232, 6.563, 5.6], [0.302, 2.186, 10.062], [5.519, 5.247, 9.428], [8.814, 7.078, 12.71], [8.527, 3.315, 9.861], [9.424, 8.015, 11.546], [7.074, 5.351, 5.17], [8.817, 5.601, 8.741], [9.812, 4.374, 14.359], [9.993, 3.36, 5.933], [0.202, 4.816, 10.185], [2.106, 0.832, 11.188], [3.708, 4.437, 5.645], [0.618, 10.036, 9.488], [3.584, 1.677, 6.253], [8.286, 7.319, 16.08], [7.146, 3.866, 5.839], [3.316, 4.354, 10.397], [3.482, 9.449, 10.221], [8.525, 10.394, 9.574], [3.331, 10.355, 11.524], [5.812, 2.971, 5.609], [5.877, 6.488, 11.764], [1.267, 6.957, 23.599], [8.27, 6.956, 23.592], [4.77, 0.338, 22.122], [6.519, 3.002, 23.222], [8.27, 0.339, 22.123], [6.519, 4.473, 21.829], [10.022, 7.001, 21.636], [10.019, 3.002, 23.229], [2.828, 0.499, 17.487], [4.656, 9.837, 18.073], [6.0, 3.62, 18.563], [9.928, 1.592, 19.481], [6.521, 7.0, 21.636], [10.02, 4.473, 21.838], [3.434, 1.73, 16.009], [7.7, 4.5, 12.849], [4.775, 6.039, 19.957], [6.084, 6.879, 16.294], [8.27, 5.587, 22.119], [8.266, 4.15, 23.649], [0.465, 2.987, 18.553], [1.27, 5.589, 22.125], [9.416, 5.621, 16.019], [3.518, 0.768, 14.332], [4.283, 7.766, 15.68], [7.018, 1.233, 15.767], [1.344, 9.859, 18.379], [1.217, 8.271, 19.702], [4.978, 5.247, 16.541], [3.016, 1.753, 21.64], [3.018, 9.726, 21.838], [7.956, 4.614, 18.536], [0.398, 8.221, 17.086], [3.004, 8.586, 17.896], [1.268, 0.34, 22.125], [6.521, 1.75, 21.639], [6.403, 7.399, 19.566], [3.016, 7.004, 21.641], [2.649, 6.188, 17.754], [4.77, 5.588, 22.12], [2.12, 8.876, 14.824], [4.771, 6.954, 23.595], [10.046, 10.626, 17.906], [10.018, 9.724, 21.833], [4.77, 4.147, 23.648], [5.103, 0.646, 19.492], [6.52, 9.722, 21.832], [6.739, 1.794, 19.485], [7.404, 1.478, 17.62], [8.402, 3.073, 19.695], [1.269, 1.707, 23.6], [8.242, 5.966, 20.082], [10.08, 7.034, 19.55], [3.019, 3.001, 23.225], [0.879, 4.969, 16.302], [8.268, 9.398, 23.65], [1.266, 9.399, 23.65], [1.107, 0.509, 19.972], [5.257, 2.684, 16.198], [3.106, 7.192, 19.561], [3.018, 8.252, 23.226], [4.77, 9.396, 23.649], [1.27, 4.15, 23.652], [8.141, 10.134, 15.703], [8.27, 1.707, 23.599], [4.685, 8.542, 19.749], [4.769, 1.705, 23.594], [3.02, 4.474, 21.836], [10.019, 1.753, 21.642], [6.52, 8.25, 23.222], [10.018, 8.251, 23.222], [4.227, 9.472, 14.535], [1.727, 7.887, 13.002], [4.624, 0.704, 11.845], [8.087, 2.309, 14.417], [8.918, 9.035, 17.088], [1.627, 4.461, 18.124], [3.807, 5.033, 13.059], [6.413, 6.27, 14.393], [1.366, 4.369, 14.339], [7.07, 1.047, 11.464], [8.607, 8.275, 18.932], [2.22, 7.441, 16.228], [9.748, 5.673, 18.06], [9.647, 2.985, 12.207], [5.784, 4.877, 12.953], [6.179, 8.528, 17.683], [8.076, 4.388, 16.54], [6.904, 7.647, 12.928], [5.575, 2.883, 12.864], [8.221, 0.515, 20.032], [1.496, 6.447, 14.453], [3.388, 3.454, 17.74], [1.354, 5.649, 19.88], [7.885, 8.914, 11.372]]}, "run_times": ["melt and quench of 2 cells with the learned potential PET-MAD, 64 runs (168 atoms): 2,210 to 6,397 s each on 4 vCPUs (AMD EPYC, Intel Xeon).", "r²SCAN relaxation, 126 runs (168 atoms): 108 to 1,826 s each on 16 vCPUs (AMD EPYC, Intel Xeon).", "HSE06 single point, 4 runs (168 atoms): 455 to 894 s each on 16 vCPUs (AMD EPYC, Intel Xeon)."]}